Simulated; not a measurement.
{"formula": "Rh2FeSn", "space_group": "I4/mmm", "property": "surface energy and work function", "of": {"face": "(1 0 1)", "terminations": ["Sn, with Rh at 0.89 Å beneath it as cut", "Rh, with Fe at 0.89 Å beneath it as cut"]}, "method": {"name": "r²SCAN on a slab", "program": "dft", "known_error": "In our r²SCAN tests on four faces of Fe and Ni, work functions were 0.25 to 1.0 eV too low, and Fe's mean surface energy matched measurement; other magnets' are untested."}, "notes": ["Those differ slightly, which adds to the error of any difference between the runs, and can by itself fail a check.", "The slab was started in the crystal's magnetic order, and no other was tried at the face.", "The surface stress is rough: in our test on one face of a metal, it went from 0.8 to 1.9 N/m with the mesh and the thickness.", "The moments are sizes, for each element's outermost atoms, however deep those lie. Each is within a sphere whose radius is about 0.4 of its atom's shortest bond, so a change in that bond at the face changes the value by that alone.", "The cut breaks 23.8 Rh–Sn (2.71 Å), 11.9 Fe–Sn (2.92 Å), 11.9 Rh–Fe (2.71 Å) and 11.9 Rh–Rh (2.92 Å) bonds per nm², for the two new faces together.", "The slab's two sides differ, so its energy and stress are their means, and any pair of numbers is in the order of the terminations.", "The slab is bare and stoichiometric. A learned potential (PET-OMat) chose its cut and starting positions, from which r²SCAN relaxed it, with its middle held. A reconstruction may have been missed, and no other thickness was tried.", "The values leave out spin–orbit coupling.", "The remaining notes are on the crystal's structure and ground state.", "r²SCAN can give a metal moments that are too large, or that the real one lacks, and can choose the wrong order."], "caution": "The crystal's structure or ground state is in some doubt; see the notes after the results.", "values": {"mean_surface_energy_J_per_m2": 2.02, "work_function_eV": [4.46, 4.4], "mean_tensile_surface_stress_averaged_over_directions_N_per_m": 3.5, "outer_atoms_move_out_from_slab_middle_A": [{"Sn": -0.01}, {"Rh": -0.17}], "moment_within_spheres_of_topmost_atoms_μB": [{"Rh": 0.36, "Fe": 3.36}, {"Rh": 0.77, "Fe": 3.48}], "their_moment_within_spheres_in_the_crystal_μB": [{"Rh": 0.43, "Fe": 3.38}, {"Rh": 0.43, "Fe": 3.38}]}, "structure": {"cell": {"a": 4.134, "c": 6.99}, "sites": [["Rh", "4d", 0, 0.5, 0.25], ["Fe", "2a", 0, 0, 0], ["Sn", "2b", 0, 0, 0.5]], "relaxed_in": "r²SCAN", "starting_structure": "a calculated one from the Materials Project", "slab": {"atoms": 12, "thickness_A": 10.7, "surface_cell": {"a": 4.13, "b": 4.56, "gamma": 117.0}}}, "ground_state": {"method": "r²SCAN", "program": "dft", "energy_above_hull_meV_per_atom": 0, "magnetic_order": "ferromagnetic"}, "notes_on_the_results": {"notes": ["Another cut of this face gives 1.88 J/m².", "The remaining notes are on the crystal's structure and ground state.", "Learned potentials relaxed some other structures of this formula and put them higher, and DFT didn't calculate them, so one may still be lower."]}, "run_times": {"this_property": ["The learned potential PET-OMat, first guess at the structure, which DFT may not use (4 atoms): 12 s on 4 vCPUs (AMD EPYC).", "The learned potential PET-OMat, screening and relaxations of candidate slabs, 3 runs (at most 96 atoms): from 19 s (1 face) to 79 s (13 faces) on 16 vCPUs (AMD EPYC), summing to 2.1 min.", "r²SCAN relaxation in a fixed cell, 4 runs (spin-polarised, cell with vacuum): from 30 s (12 atoms, 81 k-points, 5 steps) to 84 s (24 atoms, 40 k-points, 5 steps) on 16 vCPUs (AMD EPYC), summing to 3.6 min.", "r²SCAN single point, 6 runs (spin-polarised): from 41 s (8 atoms, 1,900 k-points) to 2.0 min (24 atoms, 96 k-points, cell with vacuum) on 16 vCPUs (AMD EPYC), summing to 7.1 min.", "r²SCAN single point, 3 runs (4 atoms, spin-polarised): from 68 s to 2.0 min (both of those: 3,724 k-points) on 4 vCPUs (AMD EPYC), summing to 5.0 min.", "r²SCAN relaxation in a fixed cell (12 atoms, 81 k-points, spin-polarised, cell with vacuum, 4 steps): 75 s on 16 vCPUs (AMD EPYC).", "r²SCAN single point (12 atoms, 196 k-points, spin-polarised, cell with vacuum): 65 s on 16 vCPUs (AMD EPYC).", "Together these used 4.4 vCPU-hours.", "These runs were for 5 cuts of its faces together."]}}